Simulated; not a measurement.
{"subject": "Segregation of Si in place of Al to the coincidence interface of Al3Sc(111) with two sheets of graphene", "series": ["Guests in place of Al at the coincidence interface of Al3Sc(111) with two sheets of graphene, in which the guest changes", "Si in place of Al at the interfaces of Al3Sc (L12), in which the other material or the faces that meet changes"], "method": "Plane-wave PAW r²SCAN+rVV10, at a cutoff of 390 eV, with no spin–orbit coupling, zero-point energy or entropy. The periodic cell has 136 sites and one guest for every 0.87 nm² of the interface, 10.0 Å from its images. Its size is fixed, and its second interface, whose atoms are held, is 15.6 Å away across the Al3Sc. The learned potential PET-MAD proposed forms at the interface from 57 starts. r²SCAN+rVV10 relaxed 6 of those forms, mostly the likeliest to be lowest. The perfect crystal, in a cell of 108 sites, was searched likewise. Throughout, the perfect crystal included, the guest replaces one Al atom. It may prefer another sort of site, which isn't compared here. A guest beside a vacancy wasn't tried, and a large one may lie lower there. Nor was it tried on the sites of the C or inside that, where it may lie lower. Relaxations ran to 0.015 eV/Å, looser than the program's default, on 4 k-points with a Gaussian smearing of 0.25 eV. Each energy is a single point on 28 k-points, at a smearing of 0.15 eV, with a search for lower electronic states, extrapolated to no smearing. In those the program solves a few k-points and interpolates to the rest, which isn't its default, and the search's trials take a coarser mesh. The other cells' meshes are about as dense. The other methods are such single points on r²SCAN+rVV10's lowest structures, scaled to their own volume of Al3Sc: rev-vdW-DF2 (390 eV, lengths × 1.0035) and RPBE+D4 (390 eV, lengths × 0.9961). Neighbours are an element's atoms up to 1.25 times as far as its nearest. A segregation energy is a form's energy less that of the guest's lowest form in the perfect crystal, so a negative one means that the interface binds it. Whether the guest would dissolve or precipitate isn't tested.", "known_errors": "In our tests on 6 cases at interfaces, twice the area moved the lowest segregation energy by 0.04 eV on average (8% of the mean size, and at most 0.11 eV), and the change in the work of separation by 0.07 eV on average (8% of the mean size, and at most 0.18 eV). Harder searches on other potentials found a form over 0.05 eV lower, in the bulk or at the interface, in none of 20 random cases, and on the faces in 4 of 20. None of those tests had a compound wire or SiO2. ", "lab_check": "Too few measurements could be compared to pass or fail our segregation energies at interfaces. Against the only one, a loosely measured enthalpy at Al's interface with Al₂O₃, r²SCAN bound the guest too weakly, by 57% of the measured size.", "clean_interface": {"method": "r²SCAN+rVV10", "surface_cells_of_wire_and_partner": [3, 16], "angle_between_their_shortest_lattice_vectors_deg": 30.0, "wire_strain_percent": 0, "partner_principal_strains_percent": [1.8, 1.8], "wire_thickness_A": 15.6, "partner_thickness_A": 7.0, "wire_atoms_in_a_full_layer": 12, "wire_atoms_added_at_the_interface": 0, "wires_outer_layers": [{"atoms": 12, "spacing_from_the_partners_first_layer_A": 3.65}], "pairs_across_the_interface": {"Al-C": {"shortest_A": 3.61}, "Sc-C": {"shortest_A": 3.73}}, "work_of_separation_J_m2": 0.34, "work_of_parting_one_layer_within_the_wire_J_m2": 2.62, "found_by": "learned potentials' searches over translations and the number of the wire's formula units, with the lowest forms relaxed in r²SCAN+rVV10. The orientation and termination were chosen, and the interface was kept sharp."}, "in_the_perfect_crystal": [{"form": "in place of Al", "r²SCAN+rVV10": {"site_without_the_guest": {"neighbours": "4 Sc at a mean 2.89 Å and 8 Al at a mean 2.89 Å", "Voronoi_volume_A3": 17.0}, "guest_to_neighbours_A": {"Sc": [2.82, 2.82, 2.82, 2.82], "Al": [2.9, 2.9, 2.9, 2.9, 2.9, 2.9, 2.9, 2.9]}, "guest_Voronoi_volume_A3": 16.8, "largest_move_of_the_host_A": 0.06, "guest_Bader_charge_e": -1.61}}], "at_the_interface": [{"form": "in place of Al, 1.8 Å from the plane", "such_places_per_nm2": 3.47, "r²SCAN+rVV10": {"site_without_the_guest": {"neighbours": "6 Al at a mean 2.90 Å, 3 Sc at a mean 2.93 Å and 12 C at a mean 4.26 Å", "Voronoi_volume_A3": 21.3}, "guest_to_neighbours_A": {"Sc": [2.81, 2.81, 2.91], "Al": [2.82, 2.82, 2.85, 2.85, 2.96, 2.96]}, "guest_Voronoi_volume_A3": 20.7, "largest_move_of_the_host_A": 0.18, "guest_Bader_charge_e": -1.44, "segregation_energy_eV": -0.55}}, {"form": "in place of Al, 1.8 Å from the plane (the roomiest site)", "such_places_per_nm2": 3.47, "r²SCAN+rVV10": {"site_without_the_guest": {"neighbours": "6 Al at a mean 2.90 Å, 3 Sc at a mean 2.94 Å and 10 C at a mean 4.16 Å", "Voronoi_volume_A3": 21.4}, "guest_to_neighbours_A": {"Sc": [2.81, 2.81, 2.92], "Al": [2.82, 2.82, 2.85, 2.85, 2.96, 2.97], "C": [3.74, 3.98, 4.0, 4.05, 4.43, 4.45, 4.48, 4.51, 4.55, 4.56, 4.65]}, "guest_Voronoi_volume_A3": 20.9, "largest_move_of_the_host_A": 0.09, "guest_Bader_charge_e": -1.44, "segregation_energy_eV": -0.55}}, {"form": "in place of Al, 1.8 Å from the plane", "such_places_per_nm2": 3.47, "r²SCAN+rVV10": {"site_without_the_guest": {"neighbours": "6 Al at a mean 2.90 Å, 3 Sc at a mean 2.94 Å and 10 C at a mean 4.16 Å", "Voronoi_volume_A3": 21.4}, "guest_to_neighbours_A": {"Sc": [2.81, 2.81, 2.92], "Al": [2.82, 2.82, 2.85, 2.85, 2.96, 2.97], "C": [3.73, 3.96, 3.99, 4.06, 4.4, 4.43, 4.47, 4.52, 4.56, 4.58, 4.62]}, "guest_Voronoi_volume_A3": 20.8, "largest_move_of_the_host_A": 0.16, "guest_Bader_charge_e": -1.43, "segregation_energy_eV": -0.54}}, {"form": "in place of Al, 4.2 Å from the plane", "such_places_per_nm2": 3.47, "r²SCAN+rVV10": {"site_without_the_guest": {"neighbours": "8 Al at a mean 2.91 Å and 4 Sc at a mean 2.89 Å", "Voronoi_volume_A3": 17.2}, "guest_to_neighbours_A": {"Sc": [2.74, 2.8, 2.81, 2.81], "Al": [2.83, 2.83, 2.93, 2.94, 2.97, 2.98, 2.99, 2.99]}, "guest_Voronoi_volume_A3": 16.9, "largest_move_of_the_host_A": 0.18, "guest_Bader_charge_e": -1.58, "segregation_energy_eV": -0.36}}, {"form": "in place of Al, 4.2 Å from the plane (the tightest site)", "such_places_per_nm2": 3.47, "r²SCAN+rVV10": {"site_without_the_guest": {"neighbours": "8 Al at a mean 2.91 Å and 4 Sc at a mean 2.89 Å", "Voronoi_volume_A3": 17.2}, "guest_to_neighbours_A": {"Sc": [2.75, 2.8, 2.81, 2.81], "Al": [2.83, 2.83, 2.93, 2.93, 2.97, 2.99, 2.99, 2.99]}, "guest_Voronoi_volume_A3": 16.9, "largest_move_of_the_host_A": 0.16, "guest_Bader_charge_e": -1.58, "segregation_energy_eV": -0.35}}, {"form": "in place of Al, 4.2 Å from the plane", "such_places_per_nm2": 3.47, "r²SCAN+rVV10": {"site_without_the_guest": {"neighbours": "8 Al at a mean 2.91 Å and 4 Sc at a mean 2.89 Å", "Voronoi_volume_A3": 17.2}, "guest_to_neighbours_A": {"Sc": [2.75, 2.8, 2.81, 2.81], "Al": [2.83, 2.83, 2.93, 2.93, 2.98, 2.98, 2.99, 2.99]}, "guest_Voronoi_volume_A3": 16.9, "largest_move_of_the_host_A": 0.16, "guest_Bader_charge_e": -1.58, "segregation_energy_eV": -0.35}}], "lowest_form": {"segregation_energy_eV": {"r²SCAN+rVV10": -0.55, "rev-vdW-DF2": -0.48, "RPBE+D4": -0.46}, "agreement": "The methods agree on the sign. In r²SCAN+rVV10, rev-vdW-DF2 and RPBE+D4 the interface binds the guest. They span 0.09 eV, or 16% of the largest."}, "cohesion": {"method": "The cell is parted between its two materials by 13 Å of vacuum, with a dipole correction, and relaxed. The change in the work of separation is the guest's energy on the faces less that in its lowest form at the interface (Rice and Wang's measure), so a positive one strengthens it and a negative one embrittles it. This is ideal brittle parting, with no plasticity, and it matters only as far as the guest gathers there. r²SCAN+rVV10 relaxed 2 of the potential's forms on the faces. The two materials stay joined at the cell's second interface.", "lab_check": "This sort missed its lab check, of the sign of a guest's effect on adhesion. With the guest in the lowest form that counted on either face, r²SCAN (in some cases r²SCAN+rVV10) had the right sign in 12 of 13 cases where it lowers a measured adhesion, and in 6 of 11 where it raises one (3 of 11 before we found values on oxides' faces unsound, and stopped counting them). With the guest kept on the wire's face those were 9 of 13 and 9 of 11. Most of the measurements are loose, and a bare face can be far more reactive than a real one.", "with_the_guest_on_the_face_of_the_wire": {"form": "in place of Al, in the outermost plane of the face of Al3Sc", "r²SCAN+rVV10": {"site_without_the_guest": {"neighbours": "6 Al at a mean 2.91 Å and 3 Sc at a mean 2.94 Å"}, "guest_to_neighbours_A": {"Sc": [2.81, 2.81, 2.91], "Al": [2.83, 2.83, 2.86, 2.87, 2.96, 2.96]}, "largest_move_of_the_host_A": 0.15, "guest_Bader_charge_e": -1.44, "change_in_work_function_eV": -0.02, "segregation_energy_eV": -0.53}, "change_in_work_of_separation_eV_per_guest": {"r²SCAN+rVV10": 0.02, "rev-vdW-DF2": 0.01, "RPBE+D4": -0.01}, "at_this_coverage": {"r²SCAN+rVV10": {"J_m2": 0.0, "percent_of_the_clean_work": 1.1}}, "agreement": "In r²SCAN+rVV10, rev-vdW-DF2 and RPBE+D4 the value is within 0.05 eV of zero."}, "with_the_guest_on_the_face_of_the_other_material": "No form there counted, so there's no value, though that parting may be the easier one."}, "structure": {"about": "The lowest form at the interface, relaxed in r²SCAN+rVV10, in Å, from the guest outwards. The interface is normal to z.", "cell": [[8.655, 4.997, 0.0], [-8.655, 4.997, 0.0], [0.0, 0.0, 22.606]], "atoms": "Si 0.00 0.00 0.00; Sc 2.81 0.05 -0.02; Sc -2.81 0.05 -0.02; Al 1.39 -2.45 0.10; Al -1.39 -2.45 0.10; Al -1.41 -0.82 -2.34; Al 1.42 -0.82 -2.34; Sc 0.00 1.69 -2.36; Al 1.45 2.58 0.12; Al -1.45 2.58 0.12; C -0.58 -1.10 3.73; C -1.30 0.14 3.72; C 0.86 -1.10 3.73; C -0.58 1.39 3.73; Al 0.00 -3.28 -2.34; C 1.58 0.14 3.72; C 0.86 1.39 3.73; Al -2.88 1.73 -2.32; Al 2.89 1.73 -2.32; C -1.30 -2.35 3.74; C -2.74 0.14 3.72; C 1.58 -2.35 3.74; C -1.30 2.64 3.74; C 3.03 0.15 3.72; C 1.58 2.64 3.74; Sc 0.00 -4.96 -0.02; Sc -2.88 -3.29 -2.38; Al -4.34 -0.81 -2.31; Al 4.34 -0.80 -2.31; Sc 2.89 -3.29 -2.38; Al 4.35 -2.44 0.13; Sc 0.00 -1.63 -4.71; Al -4.35 -2.44 0.13; Al -1.44 0.87 -4.72; Al 1.45 0.87 -4.72; C -2.74 -2.35 3.74; C -3.47 -1.11 3.73; C -0.58 -3.60 3.75; C 0.86 -3.60 3.75; C -3.47 1.40 3.73; C -2.74 2.64 3.74; C 3.03 -2.35 3.74; C 3.75 -1.11 3.73; C -0.58 3.89 3.75; C 3.75 1.40 3.73; C 0.86 3.89 3.75; C 3.03 2.64 3.74; Al -5.74 0.02 0.12; Al 5.74 0.02 0.12; Al -2.88 -1.63 -4.72; Al 2.89 -1.63 -4.72; Al 0.00 3.36 -4.71; C -4.91 -1.10 3.74; C -4.91 1.39 3.74; Al -1.44 -4.13 -4.72; Al 1.45 -4.13 -4.72; Al -4.32 0.87 -4.72; Al 4.33 0.87 -4.72; C 5.19 -1.10 3.74; C 5.19 1.39 3.74; C -5.63 0.14 3.75; C 5.91 0.14 3.74; Al 0.00 0.03 -7.08; C 0.01 0.02 7.08; C -1.44 0.02 7.07; C 0.73 1.27 7.08; C 0.73 -1.23 7.09; C -2.16 -1.23 7.07; C -2.16 1.27 7.07; C 0.01 -2.48 7.09; C 2.17 -1.23 7.09; C 0.01 2.52 7.09; C 2.17 1.27 7.09; Al -7.18 -0.81 -2.32; Al 7.19 -0.81 -2.32; Sc -5.77 -1.63 -4.71; Sc 5.77 -1.63 -4.71; Al -1.44 -2.47 -7.08; Al 1.44 -2.47 -7.08; C -1.44 -2.48 7.08; Sc -2.88 0.03 -7.08; C -1.43 2.52 7.08; Sc 2.89 0.03 -7.08; Al -1.44 2.53 -7.08; Al 1.45 2.53 -7.08; C 2.89 0.02 7.09; C -7.07 0.14 3.76; C -3.60 -1.23 7.07; C -3.60 1.27 7.07; C 2.89 -2.48 7.08; C 0.73 -3.73 7.09; C 2.89 2.52 7.09; C 0.73 3.77 7.09; C 7.36 0.15 3.75; C -4.32 0.02 7.07; C -2.16 -3.73 7.09; C 2.17 -3.73 7.09; C 4.34 0.02 7.09; Sc 0.00 -4.97 -7.08; Al -4.33 -2.47 -7.08; C -4.32 -2.48 7.08; Al 4.33 -2.47 -7.08; C 0.01 -4.98 7.09; C 4.34 -2.48 7.08; C 5.06 -1.23 7.09; C 5.06 1.27 7.08; C -5.76 0.02 7.08; Al -5.77 0.03 -7.08; Al 5.77 0.03 -7.08; Sc 0.01 1.69 -9.41; Al -1.46 -0.79 -9.47; Al 1.47 -0.79 -9.48; C -6.48 -1.23 7.09; C 6.50 -1.23 7.09; Al -2.88 1.66 -9.47; Al 0.01 -3.33 -9.47; Al 2.89 1.66 -9.47; C 7.22 0.02 7.09; Sc -2.88 -3.31 -9.41; Sc 2.89 -3.31 -9.41; Al -4.30 -0.79 -9.47; Al 4.31 -0.79 -9.47; Al 1.48 0.84 10.69; Al -1.46 0.84 10.70; Sc 0.01 -1.65 10.83; Al 2.89 -1.62 10.69; Al -2.88 -1.62 10.70; Al 0.01 3.38 10.69; Al 4.31 0.83 10.69; Al -4.29 0.84 10.70; Al -1.41 -4.16 10.69; Al 1.42 -4.16 10.69; Al -7.23 -0.79 -9.48; Al 7.24 -0.79 -9.48; Sc -5.76 -1.65 10.83; Sc 5.78 -1.65 10.83"}, "run_times": ["r²SCAN+rVV10 stresses of the perfect crystal, for its lattice, in the DFT code (4 atoms): 7 s on 16 vCPUs (AMD EPYC).", "relaxations with the learned potential PET-MAD, which propose the guest's sites, 3 runs (108 to 136 atoms): 55 to 284 s each on 16 vCPUs (AMD EPYC, Intel Xeon).", "r²SCAN+rVV10 relaxation, 14 runs (108 to 136 atoms): 60 to 1,086 s each on 8 vCPUs (AMD EPYC, Intel Xeon).", "r²SCAN+rVV10 single point, with a search for lower electronic states, in the DFT code, 2 runs (108 atoms): 335 to 604 s each on 8 vCPUs (AMD EPYC, Intel Xeon).", "rev-vdW-DF2 stresses of the perfect crystal, for its lattice, in the DFT code (4 atoms): 7 s on 16 vCPUs (AMD EPYC).", "rev-vdW-DF2 single point, with a search for lower electronic states, in the DFT code, 2 runs (108 atoms): 125 to 263 s each on 8 vCPUs (Intel Xeon).", "RPBE+D4 stresses of the perfect crystal, for its lattice, in the DFT code (4 atoms): 8 s on 16 vCPUs (AMD EPYC).", "RPBE+D4 single point, with a search for lower electronic states, in the DFT code, 2 runs (108 atoms): 75 to 84 s each on 8 vCPUs (AMD EPYC).", "r²SCAN+rVV10 single point, with a search for lower electronic states, in the DFT code, 2 runs (136 atoms): 21 to 27 s each on one H200.", "r²SCAN+rVV10 single point, with a search for lower electronic states, in the DFT code, 7 runs (136 atoms): 155 to 836 s each on 16 vCPUs (AMD EPYC, Intel Xeon).", "rev-vdW-DF2 single point, with a search for lower electronic states, in the DFT code, 2 runs (136 atoms): 218 to 399 s each on 16 vCPUs (AMD EPYC, Intel Xeon).", "rev-vdW-DF2 single point, with a search for lower electronic states, in the DFT code, 2 runs (136 atoms): 15 to 18 s each on one H200.", "RPBE+D4 single point, with a search for lower electronic states, in the DFT code, 2 runs (136 atoms): 309 to 333 s each on 16 vCPUs (Intel Xeon).", "RPBE+D4 single point, with a search for lower electronic states, in the DFT code, 2 runs (136 atoms): 15 to 17 s each on one H200."]}